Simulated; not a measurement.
{"formula": "OsSb2", "space_group": "Pnnm", "property": "relaxed structure and ground state", "method": {"name": "B3LYP", "program": "dft", "in_general": "The crystal is relaxed with density functional theory in a plane-wave PAW code, using B3LYP, a hybrid functional that was fitted to molecules, with a fifth of exact exchange, with spin. DFT starts from a learned potential's guess (PET-MAD or PET-OMat) where that lies near the starting structure, and from the starting structure too where the guess goes far. A few collinear magnetic orders are tried wherever a moment survives, and the relaxation keeps the starting symmetry unless such an order lowers it. All this is at 0 K, for perfectly ordered crystals, without zero-point energy, spin–orbit coupling, a Hubbard U or long-range dispersion forces. Here r²SCAN relaxes each crystal first and searches its magnetic orders. B3LYP then relaxes it again on a coarser k-mesh, and its energy is corrected to the usual mesh by the change that r²SCAN shows between the two. In HSE06, where we tested it, that leaves an error of about 2 meV per atom in an insulator, and up to 20 in a metal. Where both functionals give a crystal no moments and a gap of over 0.15 eV, and r²SCAN shows that the coarser mesh displaces its structure, that is corrected in the same way."}, "values": {"volume_Å3_per_atom": 22.45, "density_g_per_cm3": 10.7, "band_gap_eV": 1.24, "least_direct_gap_eV": 1.8, "magnetic_order": "none"}, "structure": {"cell": {"a": 6.01, "b": 6.795, "c": 3.298}, "sites": [["Os", "2a", 0, 0, 0], ["Sb", "4g", 0.1824, 0.3601, 0]], "relaxed_in": "B3LYP", "starting_structure": "a measured one from the Crystallography Open Database", "before_relaxation": {"space_group": "Pnnm", "cell": {"a": 5.938, "b": 6.696, "c": 3.204}, "sites": [["Os", "2a", 0, 0, 0], ["Sb", "4g", 0.1804, 0.3589, 0]]}}, "measured": ["Measured at 298 K: a = 5.938 Å, b = 6.696 Å and c = 3.204 Å (Bugaris et al., Inorganic Chemistry, 2014; COD 4340967). The relaxed volume is 5.7% larger. In the measured cell, the relaxed fractional coordinates put every atom within 0.02 Å of its measured place."], "notes_on_the_results": {"notes": ["Relaxed OsSb₂: space group Pnnm, 6 atoms in the primitive cell, 22.45 Å³ per atom, 10.70 g/cm³", "Neighbours: Os has 6 Sb (2 at 2.68 and 4 at 2.70 Å) and 2 Os at 3.30 Å. Sb has 3 Os (1 at 2.68 and 2 at 2.70 Å) and 1 Sb at 2.90 Å.", "Elemental Sb couldn't be calculated in B3LYP, so there is no formation energy.", "Magnetism: no moments. No lower state with moments came from a search in r²SCAN, or from a start with high spins in B3LYP.", "r²SCAN had relaxed the crystal to 21.68 Å³ per atom.", "Band gap (B3LYP): 1.24 eV, indirect, from the zone-boundary point k = (0.5, 0.5, 0.5) to a point near k = (0, 0, 0.25). The least direct gap is 1.80 eV, at a point near k = (0, 0.23, 0.26). On this structure r²SCAN's gap is 0.50 eV, and its least direct gap is 0.90 eV. Here k is in the reciprocal axes of the conventional cell."]}, "run_times": {"this_calculation": ["r²SCAN single point, 5 runs (6 atoms): from 7 s (72 k-points, spin-polarised) to 13 s (384 k-points) on 4 vCPUs (Intel Xeon), summing to 48 s.", "r²SCAN relaxation (6 atoms, 144 k-points, 8 steps): 9 s on 4 vCPUs (Intel Xeon).", "B3LYP single point, 3 runs (6 atoms): from 10 s (108 k-points) to 24 s (72 k-points) on 16 vCPUs, summing to 53 s.", "B3LYP single point (6 atoms, 72 k-points, spin-polarised): 49 s on 16 vCPUs (AMD EPYC).", "B3LYP relaxation (6 atoms, 72 k-points, 6 steps): 44 s on 16 vCPUs (AMD EPYC).", "r²SCAN single point with band energies, 2 runs (6 atoms, 168 k-points): 9 s (bands at 43 k-points) and 15 s (bands at 187 k-points) on 4 vCPUs (Intel Xeon).", "B3LYP single point with band energies (6 atoms, 108 k-points, bands at 7 k-points): 17 s on 16 vCPUs (AMD EPYC).", "Together these used 49 vCPU-minutes."]}}